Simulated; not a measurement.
{"formula": "Y5PtBi2", "space_group": "Pnma", "property": "surface energy and work function", "of": {"face": "(0 0 1)", "termination": "2 Y, with Y at 0.10 Å beneath it as cut"}, "method": {"name": "r²SCAN+rVV10 on a slab", "program": "dft", "known_error": "In our r²SCAN tests on four faces of Fe and Ni, work functions were 0.25 to 1.0 eV too low, and Fe's mean surface energy matched measurement; other magnets' are untested."}, "notes": ["The slab was started in the crystal's magnetic order, and no other was tried at the face.", "The surface stress is rough: in our test on one face of a metal, it went from 0.8 to 1.9 N/m with the mesh and the thickness.", "The cut breaks 14.4 Y–Bi (3.21 to 3.68 Å), 9.0 Y–Y (3.48 to 3.62 Å) and 1.8 Y–Pt (3.01 Å) bonds per nm², for the two new faces together.", "The slab is bare and stoichiometric. A learned potential (PET-OMat) chose its cut and starting positions, from which r²SCAN+rVV10 relaxed it. A reconstruction may have been missed, and no other thickness was tried.", "The values leave out spin–orbit coupling."], "caution": "The crystal's structure or ground state is in some doubt; see the notes after the results.", "values": {"surface_energy_J_per_m2": 1.01, "work_function_eV": 3.06, "tensile_surface_stress_averaged_over_directions_N_per_m": 0.4, "outer_atoms_move_out_from_slab_middle_A": {"Y": -0.13}}, "structure": {"cell": {"a": 12.409, "b": 8.947, "c": 8.076}, "sites": [["Y", "4c", -0.0008, 0.25, 0.0493], ["Y", "4c", 0.2091, 0.25, 0.3342], ["Y", "4c", 0.3074, 0.25, 0.8671], ["Y", "8d", 0.0692, 0.0444, 0.6781], ["Pt", "4c", 0.4888, 0.25, 0.0781], ["Bi", "8d", 0.1734, 0.5077, 0.0625]], "relaxed_in": "r²SCAN+rVV10", "starting_structure": "a calculated one from the Materials Cloud three-dimensional crystals database, as copied in the data set Massive Atomic Diversity", "slab": {"atoms": 64, "thickness_A": 16.2, "surface_cell": {"a": 8.95, "b": 12.41, "gamma": 90.0}}}, "ground_state": {"method": "r²SCAN+rVV10", "program": "dft", "energy_above_hull_meV_per_atom": 0, "magnetic_order": "ferromagnetic", "kind_of_order_is_decided_in_this_method": false}, "notes_on_the_results": {"notes": ["The remaining notes are on the crystal's structure and ground state.", "The magnetic order is undecided, since a rougher run with opposed spins, which are slight within the atomic spheres, ended near or below parallel spins and wasn't followed up. DFT often gives a metal weak moments that the real one lacks, so this one's may not be real."]}, "run_times": {"this_property": ["The learned potential PET-OMat, first guess at the structure, which DFT may not use (32 atoms): 9 s on 4 vCPUs (Intel Xeon).", "The learned potential PET-OMat, screening and relaxations of candidate slabs, 3 runs (at most 96 atoms): from 34 s (1 face) to 3.2 min (12 faces) on 16 vCPUs (AMD EPYC), summing to 4.8 min.", "r²SCAN+rVV10 relaxation in a fixed cell, 3 runs (spin-polarised, cell with vacuum): from 2.4 min (32 atoms, 25 k-points, 5 steps) to 10 min (64 atoms, 15 k-points, 6 steps) on 16 vCPUs (AMD EPYC), summing to 19 min.", "r²SCAN+rVV10 single point, 6 runs (spin-polarised): from 2.2 min (32 atoms, 280 k-points) to 14 min (64 atoms, 35 k-points, cell with vacuum) on 16 vCPUs (AMD EPYC), summing to 30 min.", "Together these used 15 vCPU-hours.", "These runs were for 3 cuts of its faces together."]}}